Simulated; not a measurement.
{"formula": "HfTiO4", "space_group": "P2/c", "property": "refractive index and optical absorption", "method": {"name": "r²SCAN by independent particles, moved to HSE06's gap, without excitons, local fields, phonons or spin–orbit coupling", "program": "dft", "known_error": "In our tests on 54 crystals with direct gaps over 1.2 eV, it missed the refractive index measured below the gap by 3% on average, while Abbe numbers were about a quarter too high, and absorption near the edge was often only half the measured."}, "notes": ["The onsets share the error of HSE06's gap. In our tests on 35 oxides of early transition metals to which it gave over 4 eV, HSE06's gap was always wider than the measured one, mostly an edge of absorption, by 1.0 eV on average.", "The remaining notes are on the crystal's structure and ground state.", "In a wide-gap oxide of Ti, V, Nb, Ta, Mo or W, the gap in r²SCAN is typically 0 to 15% below the measured edge of absorption, by our tests."], "values": {"refractive_index_at_long_wavelengths": 2.22, "electronic_permittivity": 4.95, "refractive_index_at_589_nm": 2.28, "refractive_index_at_589_nm_by_polarisation": {"at 15° from c": 2.23, "along b": 2.24, "at 22° from a": 2.37}, "birefringence_at_long_wavelengths": 0.121, "birefringence_at_589_nm": 0.135, "abbe_number": 33, "onset_of_direct_absorption_at_1_per_μm_eV": 5.13, "onset_above_band_gap_eV": 0.3, "onset_of_direct_absorption_at_10_per_μm_eV": 5.26, "direct_absorption_at_589_nm_per_μm": 0, "efficiency_of_an_ideal_solar_cell_0.5_μm_thick_by_direct_absorption_percent": 0.0}, "measured": ["Measured on HfTiO4 (orthorhombic, Pbcn): refractive index 2.2 (film, at 550 nm, annealed, XPS Hf:Ti 0.38:0.62).", "Measured on HfTiO4 (orthorhombic, Pbcn): refractive index 2.08 (film, at 550 nm, as deposited, XPS Hf:Ti 0.48:0.52)."], "structure": {"cell": {"a": 4.884, "b": 5.162, "c": 5.021, "beta": 97.01}, "sites": [["Hf", "2e", 0, 0.2369, 0.25], ["Ti", "2f", 0.5, 0.697, 0.25], ["O", "4g", 0.2377, 0.0763, 0.5902], ["O", "4g", 0.2544, 0.4356, 0.9942]], "relaxed_in": "r²SCAN", "starting_structure": "a calculated one from the Alexandria database"}, "ground_state": {"method": "r²SCAN", "program": "dft", "energy_above_hull_meV_per_atom": 17, "magnetic_order": "none"}, "notes_on_the_results": {"notes": ["Every transition is moved up by 1.30 eV, which makes the least direct gap 5.09 eV, as in HSE06. The band gap in HSE06 is 4.83 eV, and without phonons nothing is absorbed between the two.", "The transition across r²SCAN's least direct gap, at Γ, is weak: its Kane energy 2|p|²/m is 0.13 eV, as a mean over polarisations. Several states lie at each end, and the Kane energy is summed over those at one end. The first transition at that point whose mean Kane energy is 1 eV or more lies 0.66 eV higher.", "Some polarisation reaches 1 per μm at 5.11 eV, and at 5.22 eV all of them do, a spread of 0.11 eV.", "Up to 12 eV, the mean ε₂, smoothed, has peaks of 6.4 at 6.2 eV and 8.3 at 8.7 eV."]}, "run_times": {"this_property": ["HSE06 single point with band energies (12 atoms, 40 k-points, bands at 5 k-points): 22 s on 16 vCPUs (AMD EPYC).", "r²SCAN single point with independent-particle optics, 2 runs (12 atoms, 126 k-points): 13 s (1 k-point for the optics, 40 empty bands) and 3.3 min (51 empty bands) on 4 vCPUs (AMD EPYC).", "Together these used 20 vCPU-minutes."]}}